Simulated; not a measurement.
{"formula": "Ca2Al2SnSi6O18(OH)2·2H2O", "space_group": "P2_1/c", "property": "a calculation that gave no result", "of": {"calculation": "Bader's analysis"}, "method": {"name": "Bader's analysis, for the crystal as relaxed in r²SCAN", "program": "dft"}, "notes": ["The remaining notes are on the crystal's structure and ground state.", "The gap in r²SCAN is typically 20 to 30% too narrow, by our tests."], "structure": {"cell": {"a": 7.468, "b": 7.732, "c": 15.802, "beta": 101.2}, "sites": [["Ca", "4e", 0.0018, 0.1867, 0.7991], ["Al", "4e", 0.3159, 0.5257, 0.2295], ["Sn", "2a", 0, 0, 0], ["H", "4e", 0.1663, 0.5268, 0.8787], ["H", "4e", 0.2113, 0.6356, 0.3591], ["H", "4e", 0.2815, 0.0135, 0.3093], ["Si", "4e", 0.2877, 0.6717, 0.0445], ["Si", "4e", 0.3088, 0.1483, 0.1663], ["Si", "4e", 0.3338, 0.216, 0.4923], ["O", "4e", 0.1415, 0.0241, 0.1241], ["O", "4e", 0.1554, 0.007, 0.3184], ["O", "4e", 0.1654, 0.6963, 0.4795], ["O", "4e", 0.162, 0.1701, 0.9459], ["O", "4e", 0.1782, 0.6068, 0.2984], ["O", "4e", 0.2288, 0.6476, 0.1369], ["O", "4e", 0.2357, 0.1875, 0.7143], ["O", "4e", 0.2701, 0.0141, 0.4931], ["O", "4e", 0.4114, 0.223, 0.0912], ["O", "4e", 0.4502, 0.0399, 0.237], ["O", "4e", 0.4964, 0.227, 0.4381]], "relaxed_in": "r²SCAN", "starting_structure": "a measured one from the Crystallography Open Database"}, "ground_state": {"method": "r²SCAN", "program": "dft", "energy_above_hull_meV_per_atom": 0, "magnetic_order": "none"}, "notes_on_the_results": {"notes": ["The DFT code has no result, since this run didn't finish."]}, "run_times": {"this_calculation": ["r²SCAN single point with Bader charges, stopped by an error, 3 runs (78 atoms, 48 k-points): 5.8 to 8.8 min each on 16 vCPUs (AMD EPYC), summing to 21 min."]}}